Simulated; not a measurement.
{"material": "VNi₂Ga on Si(111)", "family": "metallic compounds on silicon and germanium", "design": {"semiconductor": "Si", "face": "(111)", "contact": "VNi2Ga"}, "name": "VNi₂Ga on Si(111)", "semiconductor": "Si", "semiconductor_face": "(111)", "contact": "VNi2Ga", "contact_structure": "relaxed from COD 1522462", "contact_space_group": "Fm-3m", "spin": "none, so any magnetic order is left out", "terminating_element": null, "segregated_element": null, "method": "Periodic cells of alternating semiconductor and contact, each with two interfaces and its own orientation of the contact, which takes the strain. The learned potential PET-MAD chose each cell's endings and arrangement. Our DFT code then relaxed all but the semiconductor's middle in r²SCAN (PAW, 480 eV). A barrier joins r²SCAN's Fermi level to the bulk's HSE06 band edges through the electrostatic potential in that middle, with spin–orbit coupling in the valence edge. It and the interface energy are means of the cell's two interfaces. The interface energy is against the bulk semiconductor and the strained contact, whose strain energy is the learned potential's, at the chemical potentials given, which are in the middle of any range that is left free, and against the pure element for any added atoms. That with no reservoir has each cell at the potentials that favour it least, of those that the two crystals allow. A relaxation has settled once its forces are under 0.12 eV/Å and the next step promises under 0.03 eV, or once they are under 0.35 eV/Å and two steps have gained under 0.03 eV.", "check_against_measurements": {"summary": "This method failed its comparison with measurements on such contacts. Against published barriers of 12 compound contacts on Si and Ge, half of them sputtered nitrides and most with one reading, it was 0.30 eV off (root mean square). The difference between two contacts was 0.36 eV off, which is worse than the 0.26 eV of predicting none, and had the right sign in only 7 of 18 pairs that differ by 0.2 eV or more. Three of the nitrides, including the worst miss, had an amorphous layer at the interface, which the calculation lacks, but it fails without them too. SiGe and interface energies are unchecked. So these values are this method's, and aren't known to be a real contact's.", "properties": {}}, "notes": ["every interface is clean and at 0 K; the search lets the outer 3 to 4 Å of each crystal mix, which for a reactive metal can take up most or all of the contact, as that may be only 11 Å thick", "the search is short and can miss the lowest arrangement, and the barriers have no image lowering or band bending", "the k-mesh is shifted to leave out the zone's centre, so states at a band's very edge aren't sampled; a negative barrier means that the Fermi level lies in the band, and its size is rough", "VASP supplied the band edges' small steps from the k-mesh to the true extrema, and the spin–orbit shift"], "caution": "Some of these results are doubtful; see the notes after them.", "electron_barrier_eV": 0.41, "hole_barrier_eV": 0.71, "hse06_band_gap_eV": 1.12, "interface_energy_J_per_m2": -0.73, "interface_energy_with_no_reservoir_J_per_m2": -0.18, "values_are": "means over the cells", "cells_without_a_result": 0, "barrier_standard_error_eV": 0.11, "barrier_standard_error_is": "from the difference between a cell's two interfaces", "chemical_potentials_against_the_elements_eV": {"Si": 0.0, "V": -0.41, "Ni": -0.2, "Ga": -0.41}, "cells": [{"contact_face": "(111)", "contact_strains_percent": [-5.2, -5.2], "area_angstrom2": 38.4, "formula": "Ga9Ni27Si44V12", "electron_barrier_eV": 0.35, "hole_barrier_eV": 0.77, "interface_energy_J_per_m2": -0.81, "rough_electron_barriers_at_the_semiconductors_upper_and_lower_faces_from_the_field_in_its_middle_eV": [0.14, 0.57], "depth_of_the_deepest_atom_whose_bonding_differs_from_the_bulks_angstrom": 4.0, "k_mesh": [6, 6, 1], "largest_force_eV_per_angstrom": 0.072, "relaxation_settled": true, "thickest_mixed_layer_angstrom": 1.5, "contact_atoms": 48, "contact_atoms_over_3.6_angstrom_from_the_semiconductors": 27, "structure_from_the_learned_potential": {"lattice_angstrom": [[0.0, 6.662, 0.0], [-5.77, -3.331, 0.0], [-1.4, 0.82, 35.395]], "species": ["Ga", "Ga", "Ga", "Ni", "Ni", "Ni", "V", "V", "V", "Ni", "Si", "Si", "Si", "Ni", "Ni", "Ni", "Ni", "Si", "Si", "Si", "Si", "Si", "Si", "Si", "Si", "Si", "Si", "Si", "Si", "Si", "Si", "Si", "Si", "Si", "Si", "Si", "Si", "Si", "Si", "Si", "Si", "Si", "Si", "Si", "Si", "Si", "Si", "Si", "Si", "Si", "Si", "Si", "Si", "Ni", "Si", "Si", "Ni", "Ni", "Ni", "Si", "Si", "Si", "V", "V", "V", "Ni", "Ni", "Ni", "Ga", "Ga", "Ga", "Ni", "Ni", "Ni", "V", "V", "V", "Ni", "Ni", "Ni", "Ga", "Ga", "Ga", "Ni", "Ni", "Ni", "V", "V", "V", "Ni", "Ni", "Ni"], "cartesian_positions_angstrom": [[-4.041, 0.12, -14.168], [-0.237, 0.189, -13.9], [-2.202, 3.45, -13.892], [-4.115, 2.222, -13.157], [-0.129, 2.458, -13.162], [-2.236, -0.922, -13.149], [-4.079, -2.238, -12.21], [-2.019, 1.329, -12.207], [-0.39, 4.672, -12.078], [-4.093, 0.149, -11.576], [-4.102, 2.338, -10.744], [-0.223, 2.392, -10.747], [-2.234, -0.926, -10.711], [-0.252, 0.112, -10.534], [-2.141, 3.501, -10.534], [-2.402, 1.179, -9.7], [-4.141, -1.835, -9.702], [-3.776, -0.032, -8.303], [-5.652, 3.292, -8.308], [-1.819, 3.266, -8.309], [-5.677, 1.071, -7.476], [-1.774, 1.038, -7.434], [-3.696, 4.369, -7.435], [-1.923, 1.11, -5.104], [-3.846, -2.221, -5.104], [0.0, 4.442, -5.104], [0.0, 2.221, -4.318], [-1.923, -1.11, -4.318], [-3.846, 2.221, -4.318], [0.0, 2.221, -1.963], [-1.923, -1.11, -1.963], [-3.846, 2.221, -1.963], [-3.846, 0.0, -1.178], [0.0, 6.662, -1.178], [-1.923, 3.331, -1.178], [-3.846, 0.0, 1.178], [0.0, 6.662, 1.178], [-1.923, 3.331, 1.178], [-1.923, 1.11, 1.963], [-3.846, -2.221, 1.963], [0.0, 4.442, 1.963], [-1.923, 1.11, 4.318], [-3.846, -2.221, 4.318], [0.0, 4.442, 4.318], [0.0, 2.221, 5.104], [-1.923, -1.11, 5.104], [-3.846, 2.221, 5.104], [-3.91, 2.289, 7.446], [-0.098, 2.228, 7.446], [-2.017, -1.063, 7.512], [-3.918, 0.038, 8.31], [-0.05, -0.009, 8.387], [-1.942, 3.374, 8.38], [-1.563, 5.382, 9.961], [-3.518, 2.063, 10.01], [-5.443, -1.269, 10.008], [-3.667, -0.073, 10.638], [-5.306, 3.256, 10.656], [-1.598, 3.016, 10.656], [-3.418, 4.367, 11.28], [-1.619, 0.818, 11.278], [-5.59, 1.036, 11.274], [-5.481, -1.251, 12.57], [-3.556, 2.078, 12.571], [-1.638, 5.412, 12.672], [-3.631, 4.254, 13.593], [-1.631, 1.051, 13.592], [-5.415, 0.932, 13.578], [-3.463, -0.198, 14.423], [-5.582, 3.136, 14.454], [-1.641, 3.301, 14.444], [-1.661, 5.42, 15.581], [-5.479, -1.246, 15.07], [-3.558, 2.071, 15.072], [-3.65, 4.238, 16.192], [-1.627, 1.071, 16.189], [-5.41, 0.926, 16.117], [-5.56, 3.104, 17.063], [-3.537, -0.153, 17.008], [-1.599, 3.29, 17.048], [-1.711, 5.443, 18.07], [-5.477, -1.315, 17.873], [-3.504, 2.107, 17.871], [-3.612, 4.261, 18.953], [-1.632, 1.024, 18.936], [-5.44, 0.944, 18.569], [-5.532, 3.091, 19.652], [-3.581, -0.132, 19.643], [-1.578, 3.268, 19.648], [-1.703, 5.439, 20.759], [-5.486, -1.331, 20.492], [-3.498, 2.116, 20.49]]}, "structure_relaxed_in_r2scan": {"lattice_angstrom": [[0.0, 6.662, 0.0], [-5.77, -3.331, 0.0], [-1.332, 0.783, 35.435]], "species": ["Ga", "Ga", "Ga", "Ni", "Ni", "Ni", "V", "V", "V", "Ni", "Si", "Si", "Si", "Ni", "Ni", "Ni", "Ni", "Si", "Si", "Si", "Si", "Si", "Si", "Si", "Si", "Si", "Si", "Si", "Si", "Si", "Si", "Si", "Si", "Si", "Si", "Si", "Si", "Si", "Si", "Si", "Si", "Si", "Si", "Si", "Si", "Si", "Si", "Si", "Si", "Si", "Si", "Si", "Si", "Ni", "Si", "Si", "Ni", "Ni", "Ni", "Si", "Si", "Si", "V", "V", "V", "Ni", "Ni", "Ni", "Ga", "Ga", "Ga", "Ni", "Ni", "Ni", "V", "V", "V", "Ni", "Ni", "Ni", "Ga", "Ga", "Ga", "Ni", "Ni", "Ni", "V", "V", "V", "Ni", "Ni", "Ni"], "cartesian_positions_angstrom": [[-4.029, 0.114, -14.144], [-0.285, 0.3, -13.982], [-2.319, 3.438, -13.982], [-4.154, 2.24, -13.091], [-0.163, 2.487, -13.093], [-2.243, -0.918, -13.06], [-4.11, -2.233, -12.201], [-2.039, 1.356, -12.201], [-0.419, 4.689, -11.945], [-4.098, 0.152, -11.601], [-4.092, 2.333, -10.725], [-0.214, 2.386, -10.726], [-2.281, -0.898, -10.647], [-0.261, 0.105, -10.531], [-2.139, 3.514, -10.53], [-2.404, 1.199, -9.671], [-4.159, -1.84, -9.671], [-3.73, -0.06, -8.266], [-5.618, 3.261, -8.295], [-1.78, 3.246, -8.294], [-5.641, 1.043, -7.474], [-1.72, 1.016, -7.432], [-3.657, 4.324, -7.432], [-1.923, 1.11, -5.104], [-3.846, -2.221, -5.104], [0.0, 4.442, -5.104], [0.0, 2.221, -4.318], [-1.923, -1.11, -4.318], [-3.846, 2.221, -4.318], [0.0, 2.221, -1.963], [-1.923, -1.11, -1.963], [-3.846, 2.221, -1.963], [-3.846, 0.0, -1.178], [0.0, 6.662, -1.178], [-1.923, 3.331, -1.178], [-3.846, 0.0, 1.178], [0.0, 6.662, 1.178], [-1.923, 3.331, 1.178], [-1.923, 1.11, 1.963], [-3.846, -2.221, 1.963], [0.0, 4.442, 1.963], [-1.923, 1.11, 4.318], [-3.846, -2.221, 4.318], [0.0, 4.442, 4.318], [0.0, 2.221, 5.104], [-1.923, -1.11, 5.104], [-3.846, 2.221, 5.104], [-3.914, 2.314, 7.447], [-0.112, 2.237, 7.447], [-2.051, -1.034, 7.484], [-3.934, 0.057, 8.295], [-0.054, -0.007, 8.387], [-1.937, 3.391, 8.384], [-1.554, 5.361, 9.844], [-3.532, 2.069, 10.012], [-5.461, -1.273, 10.012], [-3.682, -0.072, 10.593], [-5.314, 3.26, 10.632], [-1.614, 3.006, 10.631], [-3.422, 4.376, 11.309], [-1.636, 0.809, 11.308], [-5.605, 1.037, 11.307], [-5.499, -1.248, 12.537], [-3.573, 2.089, 12.537], [-1.652, 5.418, 12.623], [-3.688, 4.235, 13.595], [-1.646, 1.11, 13.594], [-5.386, 0.912, 13.587], [-3.406, -0.232, 14.462], [-5.664, 3.099, 14.474], [-1.65, 3.389, 14.473], [-1.656, 5.42, 15.79], [-5.492, -1.241, 14.992], [-3.575, 2.08, 14.991], [-3.698, 4.223, 16.143], [-1.64, 1.124, 16.144], [-5.37, 0.902, 16.14], [-5.618, 3.107, 17.181], [-3.438, -0.214, 17.15], [-1.634, 3.344, 17.18], [-1.65, 5.415, 18.242], [-5.485, -1.263, 17.749], [-3.553, 2.084, 17.749], [-3.706, 4.22, 18.796], [-1.642, 1.132, 18.794], [-5.35, 0.889, 18.723], [-5.628, 3.111, 19.787], [-3.424, -0.222, 19.786], [-1.643, 3.35, 19.787], [-1.668, 5.426, 21.068], [-5.479, -1.263, 20.252], [-3.55, 2.078, 20.252]]}}, {"contact_face": "(111)", "contact_strains_percent": [-5.2, -5.2], "area_angstrom2": 38.4, "formula": "Ga9Ni27Si47V11", "electron_barrier_eV": 0.47, "hole_barrier_eV": 0.64, "interface_energy_J_per_m2": -0.65, "depth_of_the_deepest_atom_whose_bonding_differs_from_the_bulks_angstrom": 4.0, "k_mesh": [6, 6, 1], "largest_force_eV_per_angstrom": 0.094, "relaxation_settled": true, "thickest_mixed_layer_angstrom": 2.3, "contact_atoms": 47, "contact_atoms_over_3.6_angstrom_from_the_semiconductors": 26, "structure_from_the_learned_potential": {"lattice_angstrom": [[0.0, 6.662, 0.0], [-5.77, -3.331, 0.0], [-0.107, -2.094, 36.91]], "species": ["Ga", "Ga", "Ga", "Ni", "Ni", "Ni", "V", "V", "Ni", "Si", "Si", "Si", "Ni", "Ni", "Ni", "Si", "Si", "Si", "Si", "Si", "Si", "Si", "Si", "Si", "Si", "Si", "Si", "Si", "Si", "Si", "Si", "Si", "Si", "Si", "Si", "Si", "Si", "Si", "Si", "Si", "Si", "Si", "Si", "Si", "Si", "Si", "Si", "Si", "Si", "Si", "Si", "Si", "Si", "Si", "Ni", "Ni", "Ni", "Si", "Si", "Si", "Ni", "Ni", "Ni", "Si", "Si", "V", "V", "V", "Ga", "Ni", "Ni", "Ga", "Ga", "Ni", "Ni", "Ni", "V", "V", "V", "Ni", "Ni", "Ni", "Ga", "Ga", "Ga", "Ni", "Ni", "Ni", "V", "V", "V", "Ni", "Ni", "Ni"], "cartesian_positions_angstrom": [[-3.843, -2.037, -15.034], [-2.066, 1.033, -15.008], [-5.619, 1.032, -15.009], [-3.842, 2.385, -14.259], [-1.792, 5.482, -14.228], [-0.126, 2.149, -14.208], [-1.924, 3.339, -13.188], [-5.763, 3.333, -13.188], [-3.842, 0.01, -13.21], [-3.842, 2.165, -11.956], [-1.971, -1.075, -11.939], [-5.716, -1.077, -11.926], [-0.012, 4.458, -11.51], [-1.902, 1.126, -11.509], [-3.841, 4.422, -11.51], [-1.916, 3.336, -10.587], [-5.762, 3.335, -10.587], [-3.839, 0.008, -10.607], [-3.84, 0.002, -8.246], [-1.916, 3.332, -8.231], [-5.763, 3.333, -8.23], [-5.758, 1.108, -7.463], [-3.839, 4.448, -7.463], [-1.922, 1.109, -7.462], [-1.923, 1.11, -5.104], [-3.846, -2.221, -5.104], [0.0, 4.442, -5.104], [0.0, 2.221, -4.318], [-1.923, -1.11, -4.318], [-3.846, 2.221, -4.318], [0.0, 2.221, -1.963], [-1.923, -1.11, -1.963], [-3.846, 2.221, -1.963], [-3.846, 0.0, -1.178], [0.0, 6.662, -1.178], [-1.923, 3.331, -1.178], [-3.846, 0.0, 1.178], [0.0, 6.662, 1.178], [-1.923, 3.331, 1.178], [-1.923, 1.11, 1.963], [-3.846, -2.221, 1.963], [0.0, 4.442, 1.963], [-1.923, 1.11, 4.318], [-3.846, -2.221, 4.318], [0.0, 4.442, 4.318], [0.0, 2.221, 5.104], [-1.923, -1.11, 5.104], [-3.846, 2.221, 5.104], [-0.072, 2.157, 7.482], [-1.931, 5.39, 7.422], [-3.845, 2.097, 7.44], [-3.851, -0.132, 8.169], [-1.959, 3.269, 8.49], [-5.764, 3.287, 8.301], [-1.666, -0.732, 9.677], [-4.01, 2.677, 9.692], [-3.794, 0.281, 10.364], [-1.735, 1.403, 10.627], [-4.07, -1.926, 10.599], [-0.026, 4.584, 10.611], [-0.023, 0.069, 11.505], [-2.044, 3.625, 10.924], [-5.656, -0.774, 11.737], [-3.875, 1.939, 12.003], [-2.339, -0.69, 11.959], [-0.589, 4.73, 13.157], [-3.791, -2.516, 13.102], [-1.621, 1.637, 13.208], [-4.97, -0.459, 14.087], [-3.956, 1.81, 14.274], [-2.486, -0.544, 14.231], [-2.056, 3.506, 14.96], [-0.096, 0.116, 14.866], [-2.137, 1.24, 15.814], [-3.951, -1.893, 15.693], [0.001, 4.458, 15.786], [-4.01, 2.499, 16.645], [-0.187, 2.238, 16.654], [-1.906, -0.994, 16.628], [-0.138, 0.109, 17.762], [-2.005, 3.442, 17.59], [-3.94, 0.167, 17.097], [-2.149, 1.192, 18.423], [-3.923, -1.943, 18.223], [-0.004, 4.485, 18.405], [-3.96, 2.529, 19.226], [-0.101, 2.25, 19.262], [-2.009, -1.07, 19.27], [-0.192, 0.065, 20.192], [-1.937, 3.392, 20.149], [-3.954, 0.258, 20.119], [-2.021, 1.242, 21.26], [-3.941, -2.053, 20.679], [-0.112, 4.572, 21.261]]}, "structure_relaxed_in_r2scan": {"lattice_angstrom": [[0.0, 6.662, 0.0], [-5.77, -3.331, 0.0], [-0.098, -2.099, 36.958]], "species": ["Ga", "Ga", "Ga", "Ni", "Ni", "Ni", "V", "V", "Ni", "Si", "Si", "Si", "Ni", "Ni", "Ni", "Si", "Si", "Si", "Si", "Si", "Si", "Si", "Si", "Si", "Si", "Si", "Si", "Si", "Si", "Si", "Si", "Si", "Si", "Si", "Si", "Si", "Si", "Si", "Si", "Si", "Si", "Si", "Si", "Si", "Si", "Si", "Si", "Si", "Si", "Si", "Si", "Si", "Si", "Si", "Ni", "Ni", "Ni", "Si", "Si", "Si", "Ni", "Ni", "Ni", "Si", "Si", "V", "V", "V", "Ga", "Ni", "Ni", "Ga", "Ga", "Ni", "Ni", "Ni", "V", "V", "V", "Ni", "Ni", "Ni", "Ga", "Ga", "Ga", "Ni", "Ni", "Ni", "V", "V", "V", "Ni", "Ni", "Ni"], "cartesian_positions_angstrom": [[-3.849, -1.981, -15.071], [-2.114, 1.011, -15.062], [-5.587, 1.001, -15.05], [-3.852, 2.41, -14.282], [-1.78, 5.476, -14.246], [-0.163, 2.141, -14.211], [-1.919, 3.349, -13.164], [-5.766, 3.324, -13.156], [-3.861, 0.003, -13.051], [-3.835, 2.169, -11.976], [-1.967, -1.075, -11.952], [-5.72, -1.084, -11.926], [0.001, 4.451, -11.49], [-1.899, 1.116, -11.465], [-3.829, 4.424, -11.468], [-1.89, 3.324, -10.589], [-5.742, 3.313, -10.588], [-3.835, 0.006, -10.589], [-3.847, 0.007, -8.242], [-1.924, 3.335, -8.238], [-5.768, 3.338, -8.238], [-5.763, 1.111, -7.463], [-3.842, 4.448, -7.463], [-1.922, 1.11, -7.464], [-1.923, 1.11, -5.104], [-3.846, -2.221, -5.104], [0.0, 4.442, -5.104], [0.0, 2.221, -4.318], [-1.923, -1.11, -4.318], [-3.846, 2.221, -4.318], [0.0, 2.221, -1.963], [-1.923, -1.11, -1.963], [-3.846, 2.221, -1.963], [-3.846, 0.0, -1.178], [0.0, 6.662, -1.178], [-1.923, 3.331, -1.178], [-3.846, 0.0, 1.178], [0.0, 6.662, 1.178], [-1.923, 3.331, 1.178], [-1.923, 1.11, 1.963], [-3.846, -2.221, 1.963], [0.0, 4.442, 1.963], [-1.923, 1.11, 4.318], [-3.846, -2.221, 4.318], [0.0, 4.442, 4.318], [0.0, 2.221, 5.104], [-1.923, -1.11, 5.104], [-3.846, 2.221, 5.104], [-0.077, 2.169, 7.491], [-1.954, 5.376, 7.42], [-3.834, 2.088, 7.434], [-3.85, -0.128, 8.183], [-1.976, 3.262, 8.468], [-5.766, 3.281, 8.262], [-1.66, -0.718, 9.658], [-4.037, 2.678, 9.684], [-3.801, 0.271, 10.402], [-1.758, 1.386, 10.634], [-4.071, -1.934, 10.622], [-0.029, 4.578, 10.628], [-0.027, 0.059, 11.478], [-2.048, 3.611, 10.881], [-5.691, -0.803, 11.757], [-3.877, 1.988, 11.992], [-2.306, -0.741, 11.938], [-0.598, 4.702, 13.178], [-3.752, -2.491, 13.101], [-1.62, 1.642, 13.204], [-4.937, -0.44, 14.057], [-3.971, 1.845, 14.274], [-2.452, -0.544, 14.216], [-2.047, 3.484, 14.955], [-0.093, 0.093, 14.846], [-2.148, 1.235, 15.816], [-3.937, -1.904, 15.634], [-0.01, 4.425, 15.805], [-4.021, 2.479, 16.652], [-0.149, 2.182, 16.629], [-1.903, -0.994, 16.632], [-0.156, 0.093, 17.844], [-1.962, 3.416, 17.553], [-3.939, 0.151, 17.082], [-2.155, 1.19, 18.426], [-3.904, -1.966, 18.147], [0.003, 4.465, 18.412], [-3.948, 2.514, 19.22], [-0.084, 2.241, 19.254], [-2.026, -1.069, 19.26], [-0.199, 0.035, 20.25], [-1.914, 3.382, 20.185], [-3.954, 0.274, 20.179], [-2.017, 1.245, 21.308], [-3.943, -2.059, 20.541], [-0.103, 4.563, 21.335]]}}], "notes_on_the_results": {"notes": ["in 1 of its 2 cells the two crystals have mixed, so the interface isn't abrupt: the barrier there is that of the mixed layer found, and not of the contact's own crystal and face, and the interface energy includes the heat of that reaction, as far as this thin cell and short search let it go", "the search could add or remove atoms at the chemical potentials given, as if from a reservoir, and the interface energy includes what that gained; had the two crystals been their only source, with pure elements left over, the same cells would give −0.18 J/m², or less if those elements reacted in turn"]}, "run_times": ["structure search with the learned potential PET-MAD, 3 runs (92 to 206 atoms): 551 to 1,365 s each on 16 vCPUs (AMD EPYC, Intel Xeon).", "r²SCAN relaxation in our DFT code, 2 runs (92 to 94 atoms): 73 to 78 s each on 16 vCPUs (AMD EPYC, Intel Xeon).", "r²SCAN single point in our DFT code (92 atoms): 467 s on 16 vCPUs (AMD EPYC).", "r²SCAN single point in our DFT code (94 atoms): 137 s on 16 vCPUs (AMD EPYC)."]}